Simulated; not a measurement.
{"formula": "Na3MnTi2Se6", "space_group": "P-1", "property": "band gap", "method": {"name": "HSE06, without phonons or spin–orbit coupling", "program": "dft", "known_error": "In our tests on 44 magnetic insulators of 3d metals, HSE06 missed the measured gap, mostly an edge of absorption, by 0.7 eV on average, and was usually too wide."}, "notes": ["The least direct gap is taken within one spin.", "HSE06's band edges were sought on its k-mesh, at points where the ground state's bands lie at or near their edges, and where its own levels pointed to a narrower gap. So a place that symmetry doesn't fix is usually taken from those bands, and is only rough.", "HSE06 can hold up moments and open a false gap in a compound that is really a metal, as many with one d electron or a mixed valence are.", "Coordinates of k are in the reciprocal axes of the conventional cell.", "The remaining notes are on the crystal's structure and ground state.", "r²SCAN can choose the wrong magnetic order, or give one to a crystal that really has none."], "caution": "Some of these results are doubtful; see the notes after them.", "structure": {"cell": {"a": 6.596, "b": 6.599, "c": 7.196, "alpha": 81.4, "beta": 72.17, "gamma": 60.42}, "sites": [["Na", "1a", 0, 0, 0], ["Na", "2i", 0.3499, 0.3207, 0.9982], ["Mn", "1f", 0.5, 0, 0.5], ["Ti", "2i", 0.1545, 0.6518, 0.4991], ["Se", "2i", 0.0804, 0.3452, 0.7256], ["Se", "2i", 0.2253, 0.0016, 0.2942], ["Se", "2i", 0.4314, 0.6576, 0.7063]], "relaxed_in": "r²SCAN", "starting_structure": "a calculated one from the Alexandria database"}, "values": {"band_gap_eV": 1.2, "gap_type": "indirect", "valence_top_at": "near k = (0.18, −0.34, 0.18)", "conduction_bottom_at": "zone-boundary point k = (0, 0.5, 0)", "least_direct_gap_eV": 1.25, "least_direct_gap_at": "near k = (0.18, −0.34, 0.18)"}, "ground_state": {"method": "r²SCAN", "program": "dft", "energy_above_hull_meV_per_atom": 3, "band_gap_eV": 0.33, "magnetic_order": "ferromagnetic", "kind_of_order_is_decided_in_this_method": false}, "notes_on_the_results": {"notes": ["At their nearest, the two edges' k-points lie 0.22 Å⁻¹ apart.", "Both edges belong to the majority spin.", "HSE06's state is the lower of two that were found with the d or f orbitals filled differently, by 2 meV per atom.", "The remaining notes are on the crystal's structure and ground state.", "The crystal's relaxation began in space group C2/m with 12 atoms in the primitive cell, and didn't keep that symmetry.", "The magnetic order is undecided, since the lowest states are too close to rank with confidence.", "The gap depends on the order: in r²SCAN and on the same k-points, another state, with opposed spins and no net moment, has a gap that is 0.12 eV wider."]}, "run_times": {"this_property": ["HSE06 single point with band energies, 2 runs (12 atoms, 36 k-points, bands at 10 k-points, spin-polarised): 2.1 to 2.8 min each on 16 vCPUs (Intel Xeon).", "PBEsol+U single point, 6 runs (12 atoms, 12 k-points, spin-polarised): 13 to 32 s each on 4 vCPUs (Intel Xeon), summing to 2.3 min.", "PBEsol+U search for the lowest filling of the orbitals (12 atoms, 12 k-points, spin-polarised, light settings): 3.4 min on 4 vCPUs (Intel Xeon).", "Together these used 1.7 vCPU-hours."]}}